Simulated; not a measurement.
{"formula": "NiPd6Al", "space_group": "Cmmm", "property": "electric field gradients and quadrupole couplings", "method": {"name": "r²SCAN", "program": "our DFT code", "known_error": "In our tests on 74 crystals, none a known magnet or with a U, 83 quadrupole couplings lay typically 10% from the measured ones, but small ones can be far off, and in four salts with nearly degenerate d orbitals Fe's Mössbauer splittings were mostly 1.6 to 3 times too large."}, "notes": ["The gradients are for atoms at rest. Vzz is the tensor's principal value of largest size. A coupling is the size of eQVzz/h, for the isotope's tabulated quadrupole moment Q (Stone, IAEA, INDC(NDS)-0833, 2021). A site's number counts its element's sites in the structure's order.", "The gradient at Ni is less sure than the known error says. In our repeats of gradients over 0.3 × 10²¹ V/m² that passed our other checks, our DFT code's and VASP's sizes differed by over a quarter at 17 of 48 sites of Ni and 12 of 44 of Ir, against 4% of all others.", "The remaining notes are on the crystal's structure and ground state.", "r²SCAN can give a metal moments that are too large, or that the real one lacks, and can choose the wrong order."], "caution": "Some of these results are doubtful; see the notes after them.", "values": {"sites": {"Ni": {"Vzz_1e21_V_per_m2": -2.65, "asymmetry": 0.64, "isotope": "61Ni", "quadrupole_coupling_size_MHz": 10.4, "highest_NQR_line_MHz": 5.52}, "Pd1": {"Vzz_1e21_V_per_m2": 3.57, "asymmetry": 0.87, "isotope": "105Pd", "quadrupole_coupling_size_MHz": 57.0, "highest_NQR_line_MHz": 15.4}, "Pd2": {"Vzz_1e21_V_per_m2": -3.73, "asymmetry": 0.38, "isotope": "105Pd", "quadrupole_coupling_size_MHz": 59.5, "highest_NQR_line_MHz": 17.4}, "Pd3": {"Vzz_1e21_V_per_m2": 2.6, "asymmetry": 0.39, "isotope": "105Pd", "quadrupole_coupling_size_MHz": 41.4, "highest_NQR_line_MHz": 12.1}, "Al": {"Vzz_1e21_V_per_m2": 2.04, "asymmetry": 0.18, "Vzz_axis": "along b", "isotope": "27Al", "quadrupole_coupling_size_MHz": 7.23, "highest_NQR_line_MHz": 2.15}}}, "structure": {"cell": {"a": 7.391, "b": 7.785, "c": 3.999}, "sites": [["Ni", "2a", 0, 0, 0], ["Pd", "4e", 0.25, 0.25, 0], ["Pd", "4h", 0.2946, 0, 0.5], ["Pd", "4j", 0, 0.208, 0.5], ["Al", "2b", 0.5, 0, 0]], "relaxed_in": "r²SCAN", "starting_structure": "a calculated one from the Alexandria database"}, "ground_state": {"method": "r²SCAN", "program": "our DFT code", "energy_above_hull_meV_per_atom": 54, "magnetic_order": "antiferromagnetic"}, "notes_on_the_results": {"notes": ["By Löwdin's projections, Al's p orbital along the axis of Vzz holds 0.68 electrons, and the two across it 0.74 each on average. These counts move charge from anions to cations, so they compare only between sites with like neighbours, and to about 0.03 electron. In our tests an imbalance of under 0.2 electron followed the gradient poorly.", "The gradient at Pd1, Pd2 and Pd3 is what is left of large parts that cancel. In our repeats of gradients over 0.3 × 10²¹ V/m² that passed our other checks, our DFT code's and VASP's sizes differed by over a quarter at 3 of 36 sites of Pd and 12 of 55 of Pt.", "At Ni, Pd1, Pd2 and Pd3, a coarser mesh of k-points may change the gradient by up to a quarter, or by 0.04 × 10²¹ V/m² where it is small.", "The gradients are those of the magnetic state, whose order, uneven filling of the orbitals or slight distortion can give a site a gradient or an asymmetry that the structure's symmetry forbids. Where it makes a site's atoms differ, the largest is given. Vzz runs from −3.42 to +3.57 at Pd1. An NQR line leaves out the hyperfine field of that order, which would split it.", "Where the asymmetry is near 1, Vzz's sign and axis say little."]}, "run_times": {"this_property": ["Our DFT code, r²SCAN single point with electric field gradients, with its SCF unconverged, 4 runs (16 atoms, spin-polarised): from 5.3 min (378 k-points) to 18 min (792 k-points) on 16 vCPUs (AMD EPYC), summing to 45 min.", "Our DFT code, r²SCAN single point with electric field gradients, 2 runs (16 atoms, spin-polarised): 6.2 min (378 k-points) and 10 min (792 k-points) on 32 vCPUs (AMD EPYC).", "Our DFT code, r²SCAN single point, with its SCF unconverged (16 atoms, 384 k-points, spin-polarised): 4.7 min on 16 vCPUs (AMD EPYC).", "Our DFT code, r²SCAN single point (16 atoms, 384 k-points, spin-polarised): 7.3 min on 32 vCPUs (AMD EPYC).", "Together these used 26 vCPU-hours."]}}